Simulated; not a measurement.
{"property": "binding of a point defect to a dislocation", "host": "SiC", "host_structure": "zinc-blende", "dislocation": "30° Shockley partial", "burgers_vector": "1/6⟨112⟩, 1.78 Å long", "line": "⟨110⟩", "glide_plane": "{111}", "core": "C core", "form": "glide set, with its core atoms paired along the line", "defect": "interstitial H", "series": ["Interstitials at the 30° Shockley partial (C core) in 3C-SiC, by defect", "Interstitial H at the dislocations of 3C-SiC, by dislocation"], "definition": "The defect's energy in the perfect crystal less that at its best place found at the core, each over the same cell without it, so that a positive value means attraction. The defect is defined by the atoms added and removed, and may take any shape. The main value has the Fermi level at the middle of each method's own gap, and on each side the charge that HSE06 makes stable there, among those found. The cores' own bands keep their filling.", "cell": "A periodic cell of 576 atoms, 12.3 Å long along the line, has two straight dislocations of opposite sign, joined by a ribbon of intrinsic stacking fault. Each lies 15 Å from the nearest other, and the cell was strained to cancel its mean stress, except along the line. The two cores are chemically unlike. One dislocation takes the defect.", "method": "Plane-wave PAW DFT in our DFT code, at 0 K, with no vibrations or spin–orbit coupling. Every run has a cutoff of 330 eV (the middle of its fade, and below the program's default for many elements) and Gaussian smearing of 0.01 eV. r²SCAN relaxed the structures, at its own lattice. The values in HSE06 and a dielectric-dependent r²SCAN hybrid (15.3% exact exchange, which is 1/ε∞ in r²SCAN) are single points on those. Each supercell's energy follows our DFT code's search for lower electronic states, magnetic ones included. The reference is a perfect supercell of 576 atoms with the same length along the line. Forces are under 0.02 eV/Å, at the k-point (¼, ¼, ¼). Charged cells have Kumagai and Oba's correction, with r²SCAN's static permittivity (a mean of 9.8), and the two cells are aligned by the potential at the atoms farthest from the cores. A charge counts only where our own test finds its carriers bound to the defect, and not spread through the cell or along a core. A carrier that only a hybrid's own relaxation would trap is missed.", "search": "At the core the learned potential PET-MAD made 96 relaxations, from unlike hollows and other places and from random leaps. At each charge of the main search another learned potential relaxed 76 starts. DFT relaxed 8 structures: the lowest of those, and at other charges its own lowest and some with a bond opened. The perfect crystal was searched likewise, with 8 in DFT.", "known_errors": "This kind of calculation missed its small check against measurements. In Si, r²SCAN binds neutral O 44% and neutral B 90% more strongly than measured, and neutral Au 53% more weakly, though measurements average over sites. A weaker check of sites, mostly against images of nitride alloys, passed with 9 of 10: in eight cases in GaN, AlN and diamond (four from one experiment) r²SCAN puts the solute on the observed side of the core, as its size alone would, and in GaN it picks the dislocation that gathers more Al, but not the one that gathers more Mg. Binding energies in other hosts, and the charge levels, are unchecked. In 15 repeats, a cell with 1.8 times the atoms changed r²SCAN's binding by 0.025 eV (3%) on average, and by up to 0.08 eV (20%) for a charged dopant in GaAs. In 5, a longer line changed it by 0.016 eV (1%) on average. In 29 random cases, two searches from different seeds, one twice as wide and neither with exchanges of atoms, gave main values within 0.05 eV in 25. For a vacancy and an interstitial in SiC they differed by 0.6 and 0.7 eV (19 and 66%). In 6 cases the energy at some charge differed by over 0.1 eV, so the other charges and the levels are less sure. On 67 bindings in 14 semiconductors, r²SCAN in VASP differed by 0.024 eV (2%) on average, and at most by 0.18 eV (43%), for Cu in InP. That leaves out five in which VASP ended in another spin state, and those in which it gave no value. In 58 tests of r²SCAN, PBEsol and RPBE on small cells, these settings gave forces within 0.5% of those at 600 eV with the default cores.", "doubts": ["Some of these results are doubtful; see the notes after them."], "charge": {"at_the_core": 0, "in_the_perfect_crystal": 1}, "binding_energy_eV": {"r²SCAN": 2.36, "HSE06": 1.96, "dielectric-dependent r²SCAN hybrid": 2.34}, "agreement": "All find attraction. They span 0.40 eV, or 18% of their mean size.", "by_charge": {"+2": {"r²SCAN at the core": "changes the other dislocation's bonds, probably by passing carriers to it", "r²SCAN in the perfect crystal": "not calculated"}, "+1": {"r²SCAN at the core": "changes the other dislocation's bonds, probably by passing carriers to it", "r²SCAN in the perfect crystal": "1 C at 1.11 Å, 0.0 μB"}, "0": {"r²SCAN at the core": "1 C at 1.10 Å, 1.0 μB", "r²SCAN in the perfect crystal": "4 Si + 6 C at 1.88–2.21 Å, 1.0 μB, and metastable, as freeing carriers to a band gains 0.22 eV"}, "−1": {"r²SCAN at the core": "1 C at 1.10 Å, 0.0 μB", "r²SCAN in the perfect crystal": "4 Si + 6 C at 1.81–2.23 Å, 0.0 μB", "binding_eV": {"r²SCAN": 2.8, "HSE06": 2.67}}, "−3": {"r²SCAN at the core": "leaves electrons in a band", "r²SCAN in the perfect crystal": "not calculated"}}, "charge_levels": {"about": "Transitions between the charges that count, in eV above the perfect crystal's valence edge, so with no shallow, hydrogen-like ones. HSE06 has only the charges that r²SCAN makes stable in or near its gap, at the core or in the crystal. The core's are given only within the window in which the clean core stays neutral, as judged by the clean array's bands and by opening a bond to trap two carriers.", "r²SCAN": {"crystal's_gap": 1.72, "in_the_perfect_crystal": {"+1/−1": 1.3}, "window": [0.49, 1.72], "at_the_core": {"0/−1": 1.3}, "binding_eV_with_the_Fermi_level_at_the_window's_ends": [1.98, 2.8]}, "HSE06": {"crystal's_gap": 2.23, "in_the_perfect_crystal": {"+1/−1": 1.75}, "window": [0.53, 2.23], "at_the_core": {"0/−1": 1.67}, "binding_eV_with_the_Fermi_level_at_the_window's_ends": [1.38, 2.67]}}, "structures_in_r²SCAN": {"about": "Of the main states. Atoms are given in Å from the guest, with z along the line, and at the core y normal to {111}. The crystal's nearest neighbours are 1.89 Å apart. An interstitial's clean site is the six nearest atoms of the clean cell. A Löwdin charge depends on its basis, and suits only a comparison of the two places.", "clean_core": {"period_ang": 6.16, "in_6.16_ang_of_line": {"rings_of_3_4_5_or_7_atoms": {"5": 3}, "atoms_without_their_four_usual_neighbours": {"C bonded to 1 C and 3 Si": 2}}, "shortest_and_longest_bonds_ang": {"Si–C": [1.81, 1.98], "C–C": [1.74, 1.74]}, "least_and_greatest_bond_angle_deg": [89, 128]}, "at_the_core": {"ang_from_the_core's_middle": 0.5, "side": "the extra half-plane's (compressed)", "clean_site's_Voronoi_volume_percent_over_the_crystal's": 3.6, "electron's_potential_energy_at_the_clean_site_over_the_far_atoms'_eV": -0.19, "nearest_atoms": "1 C at 1.10 Å", "host_atoms_that_moved_over_0.3_bonds": 2, "Lowdin_charge_e": 0.17, "moment_added_to_the_cell_muB": 1.0, "atoms": ["H 0.00 0.00 0.00", "C -0.18 -0.04 -1.08", "Si -1.82 0.74 -0.97", "Si 1.43 0.72 -1.59", "Si 1.42 0.69 1.61", "Si -0.19 -1.88 -1.25", "C 2.33 0.09 0.02", "C -0.19 -0.06 2.46", "C 0.68 -2.45 0.29", "Si -0.19 -1.88 1.90", "C -2.68 0.10 0.57", "Si -1.83 0.72 2.18", "Si 2.43 -1.80 0.11", "C 1.22 2.56 1.20", "C -1.58 2.61 -0.68", "Si 0.27 3.18 -0.42", "C -1.96 -2.47 -1.14", "Si -2.79 -1.80 0.44"]}, "in_the_perfect_crystal": {"nearest_atoms": "1 C at 1.11 Å", "host_atoms_that_moved_over_0.3_bonds": 0, "Lowdin_charge_e": 0.27, "moment_added_to_the_cell_muB": 0.0, "charge_correction_eV": 0.1, "atoms": ["H 0.00 0.00 0.00", "C -0.60 0.58 0.73", "Si -0.66 -1.46 0.83", "Si 1.25 1.27 0.81", "C 0.26 -1.95 -0.74", "Si -1.56 1.25 -0.81", "C 2.05 0.58 -0.75", "C -0.63 0.57 -2.30", "Si 2.06 -1.33 -0.75", "Si -0.63 -1.32 -2.30", "Si 1.16 1.21 -2.30", "Si -1.51 1.19 2.35", "C 0.27 -1.96 2.34", "C 2.05 0.57 2.33", "C -2.43 -1.97 0.79", "Si 2.05 -1.32 2.32"]}}, "notes_on_the_results": {"doubts": ["Atoms over two bonds from the defect moved by up to 0.7 Å, so the core has shifted or been rebuilt, and the value holds for one defect in each 12 Å of line."]}, "run_times": ["r²SCAN relaxation of the host alone in the dipole's cell, with a search for lower electronic states, in our DFT code (576 atoms): 290 s on 16 vCPUs (AMD EPYC).", "a search of a defect's sites and shapes, with the learned potential PET-MAD, 2 runs (576 atoms): 278 to 746 s each on 16 vCPUs (AMD EPYC).", "r²SCAN relaxation of the defect in the dipole's cell, with a search for lower electronic states, in our DFT code, 8 runs (577 atoms): 19 to 73 s each on one H100.", "relaxations with a learned potential, and not DFT, 11 runs (577 atoms): 17 to 29 s each on one shared H100.", "r²SCAN relaxation of the host after the guest has left, in the dipole's cell, with a search for lower electronic states, in our DFT code, 2 runs (576 atoms): 21 s each on one H100.", "HSE06 single point of the defect in the dipole's cell, with a search for lower electronic states, in our DFT code, 2 runs (577 atoms): 29 to 31 s each on one H100.", "HSE06 single point of the host alone in the dipole's cell, with a search for lower electronic states, in our DFT code (576 atoms): 27 s on one H200.", "r²SCAN relaxation of carriers that the clean core traps, in the dipole's cell, with a search for lower electronic states, in our DFT code, 2 runs (576 atoms): 24 to 25 s each on one H100.", "HSE06 single point of carriers that the clean core traps, in the dipole's cell, with a search for lower electronic states, in our DFT code (576 atoms): 36 s on one H100.", "dielectric-dependent r²SCAN hybrid single point of the defect in the dipole's cell, with a search for lower electronic states, in our DFT code (577 atoms): 39 s on one H100.", "dielectric-dependent r²SCAN hybrid single point of the host alone in the dipole's cell, with a search for lower electronic states, in our DFT code (576 atoms): 38 s on one H200.", "r²SCAN relaxation of the host alone in the perfect supercell, with a search for lower electronic states, in our DFT code (576 atoms): 245 s on 16 vCPUs (AMD EPYC).", "r²SCAN relaxation of the defect in the perfect supercell, with a search for lower electronic states, in our DFT code, 8 runs (577 atoms): 18 to 57 s each on one H100.", "HSE06 single point of the defect in the perfect supercell, with a search for lower electronic states, in our DFT code, 2 runs (577 atoms): 31 to 34 s each on one H100.", "HSE06 single point of the host alone in the perfect supercell, with a search for lower electronic states, in our DFT code (576 atoms): 29 s on one H200.", "dielectric-dependent r²SCAN hybrid single point of the defect in the perfect supercell, with a search for lower electronic states, in our DFT code (577 atoms): 39 s on one H100.", "dielectric-dependent r²SCAN hybrid single point of the host alone in the perfect supercell, with a search for lower electronic states, in our DFT code (576 atoms): 36 s on one H200."]}